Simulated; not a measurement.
{"series": "A free film of monoclinic (P2₁/c) HfO2 with (100) faces, at its crystal's own lattice, bare", "what_changes": "the thickness", "about": "These values are gathered from the members' own records, and the series may have further members that aren't given here. A pair of members is compared in the methods that have both. The methods disagree on it if two put it in opposite orders, each by more than any stated margin, and it's otherwise too close to tell if one is within that margin. Signs are counted likewise. A percentage is null where the mean size is within the margin. Agreement between methods doesn't show that they're right.", "quantities": [{"quantity": "the mean surface energy of its two faces, in J/m²", "methods_and_checks": ["Single points, in VASP unless another code is named, on r²SCAN+rVV10 structures that the learned potential PET-MAD searched, at 0 K with static nuclei. One-shot HSE06 is HSE06's energy and levels on r²SCAN+rVV10's orbitals, without self-consistency. r²SCAN+rVV10's bare surface energies, as means over Wulff shapes, against 17 measured on oxides, nearly all by calorimetry on powders: 28% off on average (our mark is 25%), and 7 are too large in size; the changes between them are 79% off (mark 50%), and 37 of 49 go the right way. This missed our marks. The measurements disagree too: monoclinic ZrO2 has 3.45 J/m² by its heat of solution (Radha et al., 2009), and 1.93 by that of adsorbing water (Drazin and Castro, 2015). r²SCAN+rVV10's shifts of the outer atoms, against 18 from diffraction on TiO2, Al2O3, MgO and ZnO: 64% off on average (our mark is 40%), and 12 are too large in size; 16 of 18 have the right sign. This missed our marks. A search with twice the effort, from another seed, found a lower form, by over 0.02 J/m², in 0 of 40 bare films that keep their phase. The largest gain was 0.00 J/m², or 0% of their mean surface energy. The records give the forms so found, but a film with no such start may have missed as much."], "members": [{"member": "2 layers", "note": "A film that we count as having left this phase is 0.31 J/m² lower in r²SCAN+rVV10. Any faces with which it leaves its phase are passed over, so its faces needn't be those that it has at other thicknesses.", "r²SCAN+rVV10": 2.047, "r²SCAN": 1.827, "PBEsol": 1.68, "LDA": 1.896, "one-shot HSE06": 1.684, "HSE06": 1.68}, {"member": "3 layers", "note": "A film that we count as having left this phase is 0.64 J/m² lower in r²SCAN+rVV10. Any faces with which it leaves its phase are passed over, so its faces needn't be those that it has at other thicknesses. Its cut leaves two unlike faces.", "r²SCAN+rVV10": 2.549, "r²SCAN": 2.315, "PBEsol": 2.185, "LDA": 2.419, "one-shot HSE06": 2.17, "HSE06": 2.165}, {"member": "4 layers", "r²SCAN+rVV10": 2.192, "r²SCAN": 1.959, "PBEsol": 1.809, "LDA": 2.028, "one-shot HSE06": 1.821, "HSE06": 1.816}, {"member": "5 layers", "note": "Its cut leaves two unlike faces.", "r²SCAN+rVV10": 2.427, "r²SCAN": 2.184, "PBEsol": 2.038, "LDA": 2.293, "one-shot HSE06": 2.042, "HSE06": 2.037}, {"member": "6 layers", "r²SCAN+rVV10": 2.202, "r²SCAN": 1.965, "PBEsol": 1.815, "LDA": 2.035, "one-shot HSE06": 1.826, "HSE06": 1.822}, {"member": "7 layers", "note": "Its cut leaves two unlike faces.", "r²SCAN+rVV10": 2.429, "r²SCAN": 2.184, "PBEsol": 2.038, "LDA": 2.292, "one-shot HSE06": 2.044, "HSE06": 2.038}, {"member": "8 layers", "r²SCAN+rVV10": 2.202, "r²SCAN": 1.964, "PBEsol": 1.814, "LDA": 2.034, "one-shot HSE06": 1.825, "HSE06": 1.821}, {"member": "12 layers", "r²SCAN+rVV10": 2.201, "r²SCAN": 1.963, "PBEsol": 1.814, "LDA": 2.034, "one-shot HSE06": 1.825}], "agreement": {"margin": 0.02, "all methods": {"on_each_member's_sign": {"agree": 8, "disagree": 0}, "on_each_pair's_order": {"agree": 21, "disagree": 0, "too_close_to_tell": 7}}, "r²SCAN against r²SCAN+rVV10": {"on_each_member's_sign": {"agree": 8, "disagree": 0}, "on_each_pair's_order": {"agree": 21, "disagree": 0, "too_close_to_tell": 7}, "mean_difference": -0.236, "mean_absolute_difference_as_percent_of_the_mean_size": 10.3, "mean_absolute_difference_in_changes_between_members_as_percent_of_their_mean_size": 4.4}, "PBEsol against r²SCAN+rVV10": {"on_each_member's_sign": {"agree": 8, "disagree": 0}, "on_each_pair's_order": {"agree": 21, "disagree": 0, "too_close_to_tell": 7}, "mean_difference": -0.382, "mean_absolute_difference_as_percent_of_the_mean_size": 16.7, "mean_absolute_difference_in_changes_between_members_as_percent_of_their_mean_size": 5.8}, "LDA against r²SCAN+rVV10": {"on_each_member's_sign": {"agree": 8, "disagree": 0}, "on_each_pair's_order": {"agree": 21, "disagree": 0, "too_close_to_tell": 7}, "mean_difference": -0.152, "mean_absolute_difference_as_percent_of_the_mean_size": 6.7, "mean_absolute_difference_in_changes_between_members_as_percent_of_their_mean_size": 9.9}, "one-shot HSE06 against r²SCAN+rVV10": {"on_each_member's_sign": {"agree": 8, "disagree": 0}, "on_each_pair's_order": {"agree": 21, "disagree": 0, "too_close_to_tell": 7}, "mean_difference": -0.377, "mean_absolute_difference_as_percent_of_the_mean_size": 16.5, "mean_absolute_difference_in_changes_between_members_as_percent_of_their_mean_size": 4.4}, "HSE06 against r²SCAN+rVV10": {"on_each_member's_sign": {"agree": 7, "disagree": 0}, "on_each_pair's_order": {"agree": 17, "disagree": 0, "too_close_to_tell": 4}, "mean_difference": -0.381, "mean_absolute_difference_as_percent_of_the_mean_size": 16.6, "mean_absolute_difference_in_changes_between_members_as_percent_of_their_mean_size": 4.7}}}, {"quantity": "the film's energy over the compound's usual crystal, in meV per cation", "methods_and_checks": ["Single points, in VASP unless another code is named, on r²SCAN+rVV10 structures that the learned potential PET-MAD searched, at 0 K with static nuclei. One-shot HSE06 is HSE06's energy and levels on r²SCAN+rVV10's orbitals, without self-consistency. r²SCAN+rVV10's bare surface energies, as means over Wulff shapes, against 17 measured on oxides, nearly all by calorimetry on powders: 28% off on average (our mark is 25%), and 7 are too large in size; the changes between them are 79% off (mark 50%), and 37 of 49 go the right way. This missed our marks. The measurements disagree too: monoclinic ZrO2 has 3.45 J/m² by its heat of solution (Radha et al., 2009), and 1.93 by that of adsorbing water (Drazin and Castro, 2015). r²SCAN+rVV10's shifts of the outer atoms, against 18 from diffraction on TiO2, Al2O3, MgO and ZnO: 64% off on average (our mark is 40%), and 12 are too large in size; 16 of 18 have the right sign. This missed our marks. A search with twice the effort, from another seed, found a lower form, by over 0.02 J/m², in 0 of 40 bare films that keep their phase. The largest gain was 0.00 J/m², or 0% of their mean surface energy. The records give the forms so found, but a film with no such start may have missed as much."], "members": [{"member": "2 layers", "note": "A film that we count as having left this phase is 0.31 J/m² lower in r²SCAN+rVV10. Any faces with which it leaves its phase are passed over, so its faces needn't be those that it has at other thicknesses.", "r²SCAN+rVV10": 1737.6, "r²SCAN": 1551.3, "PBEsol": 1426.4, "LDA": 1609.8, "one-shot HSE06": 1429.7, "HSE06": 1426.4}, {"member": "3 layers", "note": "A film that we count as having left this phase is 0.64 J/m² lower in r²SCAN+rVV10. Any faces with which it leaves its phase are passed over, so its faces needn't be those that it has at other thicknesses. Its cut leaves two unlike faces.", "r²SCAN+rVV10": 1442.7, "r²SCAN": 1310.1, "PBEsol": 1236.9, "LDA": 1369.4, "one-shot HSE06": 1228.4, "HSE06": 1225.2}, {"member": "4 layers", "r²SCAN+rVV10": 930.7, "r²SCAN": 831.4, "PBEsol": 767.9, "LDA": 861.0, "one-shot HSE06": 772.8, "HSE06": 771.0}, {"member": "5 layers", "note": "Its cut leaves two unlike faces.", "r²SCAN+rVV10": 824.1, "r²SCAN": 741.5, "PBEsol": 692.2, "LDA": 778.7, "one-shot HSE06": 693.6, "HSE06": 691.8}, {"member": "6 layers", "r²SCAN+rVV10": 623.1, "r²SCAN": 556.0, "PBEsol": 513.6, "LDA": 575.8, "one-shot HSE06": 516.7, "HSE06": 515.5}, {"member": "7 layers", "note": "Its cut leaves two unlike faces.", "r²SCAN+rVV10": 589.1, "r²SCAN": 529.8, "PBEsol": 494.5, "LDA": 556.1, "one-shot HSE06": 495.7, "HSE06": 494.5}, {"member": "8 layers", "r²SCAN+rVV10": 467.3, "r²SCAN": 416.8, "PBEsol": 385.1, "LDA": 431.7, "one-shot HSE06": 387.4, "HSE06": 386.5}, {"member": "12 layers", "r²SCAN+rVV10": 311.5, "r²SCAN": 277.8, "PBEsol": 256.7, "LDA": 287.8, "one-shot HSE06": 258.2}], "agreement": {"margin": 3.0, "all methods": {"on_each_member's_sign": {"agree": 8, "disagree": 0}, "on_each_pair's_order": {"agree": 28, "disagree": 0}}, "r²SCAN against r²SCAN+rVV10": {"on_each_member's_sign": {"agree": 8, "disagree": 0}, "on_each_pair's_order": {"agree": 28, "disagree": 0}, "mean_difference": -88.9, "mean_absolute_difference_as_percent_of_the_mean_size": 10.3, "mean_absolute_difference_in_changes_between_members_as_percent_of_their_mean_size": 10.0}, "PBEsol against r²SCAN+rVV10": {"on_each_member's_sign": {"agree": 8, "disagree": 0}, "on_each_pair's_order": {"agree": 28, "disagree": 0}, "mean_difference": -144.0, "mean_absolute_difference_as_percent_of_the_mean_size": 16.6, "mean_absolute_difference_in_changes_between_members_as_percent_of_their_mean_size": 16.4}, "LDA against r²SCAN+rVV10": {"on_each_member's_sign": {"agree": 8, "disagree": 0}, "on_each_pair's_order": {"agree": 28, "disagree": 0}, "mean_difference": -57.0, "mean_absolute_difference_as_percent_of_the_mean_size": 6.6, "mean_absolute_difference_in_changes_between_members_as_percent_of_their_mean_size": 6.4}, "one-shot HSE06 against r²SCAN+rVV10": {"on_each_member's_sign": {"agree": 8, "disagree": 0}, "on_each_pair's_order": {"agree": 28, "disagree": 0}, "mean_difference": -143.0, "mean_absolute_difference_as_percent_of_the_mean_size": 16.5, "mean_absolute_difference_in_changes_between_members_as_percent_of_their_mean_size": 16.6}, "HSE06 against r²SCAN+rVV10": {"on_each_member's_sign": {"agree": 7, "disagree": 0}, "on_each_pair's_order": {"agree": 21, "disagree": 0}, "mean_difference": -158.0, "mean_absolute_difference_as_percent_of_the_mean_size": 16.7, "mean_absolute_difference_in_changes_between_members_as_percent_of_their_mean_size": 17.0}}}, {"quantity": "the film's gap, in eV", "methods_and_checks": ["Single points, in VASP unless another code is named, on r²SCAN+rVV10 structures that the learned potential PET-MAD searched, at 0 K with static nuclei. One-shot HSE06 is HSE06's energy and levels on r²SCAN+rVV10's orbitals, without self-consistency. The crystals' ionisation energies in HSE06, one-shot or self-consistent, against 9 from photoemission on oxides and GaN: 7% off on average (our mark is 10%), and 3 are too large in size; the changes between them are 71% off (mark 50%), and 24 of 27 go the right way. This missed our marks. A search with twice the effort, from another seed, found a lower form, by over 0.02 J/m², in 0 of 40 bare films that keep their phase. The largest gain was 0.00 J/m², or 0% of their mean surface energy. The records give the forms so found, but a film with no such start may have missed as much. One-shot gaps are wider than self-consistent ones by 10% in TiO2, 32% in CeO2, and within 5% of them in our other compounds that had both."], "members": [{"member": "2 layers", "note": "A film that we count as having left this phase is 0.31 J/m² lower in r²SCAN+rVV10. Any faces with which it leaves its phase are passed over, so its faces needn't be those that it has at other thicknesses.", "r²SCAN+rVV10": 4.16, "one-shot HSE06": 5.31, "HSE06": 5.21}, {"member": "3 layers", "note": "A film that we count as having left this phase is 0.64 J/m² lower in r²SCAN+rVV10. Any faces with which it leaves its phase are passed over, so its faces needn't be those that it has at other thicknesses. Its cut leaves two unlike faces.", "r²SCAN+rVV10": 3.12, "one-shot HSE06": 4.18, "HSE06": 4.07}, {"member": "4 layers", "r²SCAN+rVV10": 4.2, "one-shot HSE06": 5.38, "HSE06": 5.25}, {"member": "5 layers", "note": "Its cut leaves two unlike faces.", "r²SCAN+rVV10": 4.24, "one-shot HSE06": 5.42, "HSE06": 5.31}, {"member": "6 layers", "r²SCAN+rVV10": 4.19, "one-shot HSE06": 5.38, "HSE06": 5.25}, {"member": "7 layers", "note": "Its cut leaves two unlike faces.", "r²SCAN+rVV10": 4.19, "one-shot HSE06": 5.4, "HSE06": 5.27}, {"member": "8 layers", "r²SCAN+rVV10": 4.19, "one-shot HSE06": 5.38, "HSE06": 5.26}, {"member": "12 layers", "r²SCAN+rVV10": 4.2, "one-shot HSE06": 5.39}], "agreement": {"margin": 0.05, "all methods": {"on_each_member's_sign": {"agree": 8, "disagree": 0}, "on_each_pair's_order": {"agree": 8, "disagree": 0, "too_close_to_tell": 20}}, "one-shot HSE06 against r²SCAN+rVV10": {"on_each_member's_sign": {"agree": 8, "disagree": 0}, "on_each_pair's_order": {"agree": 8, "disagree": 0, "too_close_to_tell": 20}, "mean_difference": 1.17, "mean_absolute_difference_as_percent_of_the_mean_size": 28.8, "mean_absolute_difference_in_changes_between_members_as_percent_of_their_mean_size": 16.0}, "HSE06 against r²SCAN+rVV10": {"on_each_member's_sign": {"agree": 7, "disagree": 0}, "on_each_pair's_order": {"agree": 7, "disagree": 0, "too_close_to_tell": 14}, "mean_difference": 1.05, "mean_absolute_difference_as_percent_of_the_mean_size": 25.9, "mean_absolute_difference_in_changes_between_members_as_percent_of_their_mean_size": 13.1}}}, {"quantity": "the crystal's ionisation energy through the film's faces, as their mean, in eV", "methods_and_checks": ["Single points, in VASP unless another code is named, on r²SCAN+rVV10 structures that the learned potential PET-MAD searched, at 0 K with static nuclei. One-shot HSE06 is HSE06's energy and levels on r²SCAN+rVV10's orbitals, without self-consistency. The crystals' ionisation energies in HSE06, one-shot or self-consistent, against 9 from photoemission on oxides and GaN: 7% off on average (our mark is 10%), and 3 are too large in size; the changes between them are 71% off (mark 50%), and 24 of 27 go the right way. This missed our marks. A search with twice the effort, from another seed, found a lower form, by over 0.02 J/m², in 0 of 40 bare films that keep their phase. The largest gain was 0.00 J/m², or 0% of their mean surface energy. The records give the forms so found, but a film with no such start may have missed as much. One-shot gaps are wider than self-consistent ones by 10% in TiO2, 32% in CeO2, and within 5% of them in our other compounds that had both."], "members": [{"member": "2 layers", "note": "A film that we count as having left this phase is 0.31 J/m² lower in r²SCAN+rVV10. Any faces with which it leaves its phase are passed over, so its faces needn't be those that it has at other thicknesses.", "r²SCAN+rVV10": 7.69, "one-shot HSE06": 8.43, "HSE06": 8.45}, {"member": "3 layers", "note": "A film that we count as having left this phase is 0.64 J/m² lower in r²SCAN+rVV10. Any faces with which it leaves its phase are passed over, so its faces needn't be those that it has at other thicknesses. Its cut leaves two unlike faces.", "r²SCAN+rVV10": 7.51, "one-shot HSE06": 8.25, "HSE06": 8.24}, {"member": "4 layers", "r²SCAN+rVV10": 7.94, "one-shot HSE06": 8.68, "HSE06": 8.69}, {"member": "5 layers", "note": "Its cut leaves two unlike faces.", "r²SCAN+rVV10": 7.81, "one-shot HSE06": 8.55, "HSE06": 8.55}, {"member": "6 layers", "r²SCAN+rVV10": 7.94, "one-shot HSE06": 8.67, "HSE06": 8.68}, {"member": "7 layers", "note": "Its cut leaves two unlike faces.", "r²SCAN+rVV10": 7.81, "one-shot HSE06": 8.54, "HSE06": 8.54}, {"member": "8 layers", "r²SCAN+rVV10": 7.93, "one-shot HSE06": 8.67, "HSE06": 8.67}, {"member": "12 layers", "r²SCAN+rVV10": 7.91, "one-shot HSE06": 8.65}], "agreement": {"margin": 0.05, "all methods": {"on_each_member's_sign": {"agree": 8, "disagree": 0}, "on_each_pair's_order": {"agree": 21, "disagree": 0, "too_close_to_tell": 7}}, "one-shot HSE06 against r²SCAN+rVV10": {"on_each_member's_sign": {"agree": 8, "disagree": 0}, "on_each_pair's_order": {"agree": 21, "disagree": 0, "too_close_to_tell": 7}, "mean_difference": 0.737, "mean_absolute_difference_as_percent_of_the_mean_size": 9.4, "mean_absolute_difference_in_changes_between_members_as_percent_of_their_mean_size": 2.5}, "HSE06 against r²SCAN+rVV10": {"on_each_member's_sign": {"agree": 7, "disagree": 0}, "on_each_pair's_order": {"agree": 17, "disagree": 0, "too_close_to_tell": 4}, "mean_difference": 0.741, "mean_absolute_difference_as_percent_of_the_mean_size": 9.5, "mean_absolute_difference_in_changes_between_members_as_percent_of_their_mean_size": 6.8}}}, {"quantity": "the mean surface stress, in N/m", "methods_and_checks": ["Single points, in VASP unless another code is named, on r²SCAN+rVV10 structures that the learned potential PET-MAD searched, at 0 K with static nuclei. One-shot HSE06 is HSE06's energy and levels on r²SCAN+rVV10's orbitals, without self-consistency. It hasn't been checked against measurements. A search with twice the effort, from another seed, found a lower form, by over 0.02 J/m², in 0 of 40 bare films that keep their phase. The largest gain was 0.00 J/m², or 0% of their mean surface energy. The records give the forms so found, but a film with no such start may have missed as much."], "members": [{"member": "2 layers", "note": "A film that we count as having left this phase is 0.31 J/m² lower in r²SCAN+rVV10. Any faces with which it leaves its phase are passed over, so its faces needn't be those that it has at other thicknesses.", "r²SCAN+rVV10": -0.48}, {"member": "3 layers", "note": "A film that we count as having left this phase is 0.64 J/m² lower in r²SCAN+rVV10. Any faces with which it leaves its phase are passed over, so its faces needn't be those that it has at other thicknesses. Its cut leaves two unlike faces.", "r²SCAN+rVV10": 0.26}, {"member": "4 layers", "r²SCAN+rVV10": 0.19}, {"member": "5 layers", "note": "Its cut leaves two unlike faces.", "r²SCAN+rVV10": 1.89}, {"member": "6 layers", "r²SCAN+rVV10": 0.23}, {"member": "7 layers", "note": "Its cut leaves two unlike faces.", "r²SCAN+rVV10": 1.9}, {"member": "8 layers", "r²SCAN+rVV10": 0.23}, {"member": "12 layers", "r²SCAN+rVV10": 0.25}]}]}